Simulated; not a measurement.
{"formula": "K2HfF6", "space_group": "Fm-3m", "property": "electric field gradients and quadrupole couplings", "method": {"name": "r²SCAN", "program": "dft", "known_error": "In our tests on 74 crystals, 83 quadrupole couplings of various elements lay typically 10% from the measured ones, and within 25% four times in five, though small ones can be far off."}, "notes": ["The gradients are for atoms at rest. Vzz is the tensor's principal value of largest size.", "Spin–orbit coupling is left out, which can move the gradients at and beside Hf. In our tests it moved some heavy elements' by next to nothing, and Bi's in Bi₂Se₃ by over half.", "The remaining notes are on the crystal's structure and ground state.", "A real form can lie above another if it is made at high pressure or temperature. DFT can also misrank two forms, as r²SCAN puts rutile above anatase, and hcp Co above bcc.", "The gap of a halide in r²SCAN is typically 25 to 35% too narrow, by our tests."], "structure": {"cell": {"a": 8.506}, "sites": [["K", "8c", 0.25, 0.25, 0.25], ["Hf", "4a", 0, 0, 0], ["F", "24e", 0.2342, 0, 0]], "relaxed_in": "r²SCAN", "starting_structure": "a calculated one from the Materials Project"}, "values": {"sites": {"K": {"Vzz_1e21_V_per_m2": 0.0}, "Hf": {"Vzz_1e21_V_per_m2": 0.0}, "F": {"Vzz_1e21_V_per_m2": 0.59, "asymmetry": 0.0, "Vzz_axis": "along ⟨100⟩ (towards a neighbouring Hf)"}}}, "ground_state": {"method": "r²SCAN", "program": "dft", "energy_above_hull_meV_per_atom": 92, "magnetic_order": "none"}, "notes_on_the_results": {"notes": ["Among the atoms of F, Vzz lies along 3 different directions.", "By Löwdin's projections, F's p orbital along the axis of Vzz holds 1.86 electrons, and the two across it 1.89 each on average. These counts move charge from anions to cations, so they compare only between sites with like neighbours, and to about 0.03 electron. In our tests an imbalance of under 0.2 electron followed the gradient poorly.", "The remaining notes are on the crystal's structure and ground state.", "The crystal lies 92 meV per atom above another structure of this formula, one from the Materials Project in space group C2/c."]}, "run_times": {"this_property": ["r²SCAN single point with electric field gradients (9 atoms, 6×6×6 k-mesh): 5 s on 4 vCPUs (AMD EPYC).", "r²SCAN single point (9 atoms, 6×6×6 k-mesh): 5 s on 4 vCPUs (AMD EPYC).", "Together these used 40 vCPU-seconds."]}}